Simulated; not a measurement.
{"material": "amorphous Sb₃₃Sn₁₅Se₅₂", "family": "selector and phase-change alloys", "design": {"base": "Se", "second": "Sn", "second_percent": 15, "third": "Sb", "third_percent": 33, "fourth": null, "fourth_percent": 0}, "nominal_atomic_percent": {"Sb": 33.0, "Se": 52.0, "Sn": 15.0}, "method": "One cell of this glass, which learned potentials quenched from the melt and DFT then relaxed. One cell's values scatter about the glass's. The melts were cooled under a load, which was chosen to bring six trial glasses near their measured densities. So fast a quench leaves more disorder than a real glass has, and the composition may really crystallise or unmix. VASP then calculated the cells in r²SCAN+rVV10 at one k-point, without spin. A cell counts as relaxed if no force is over 0.15 eV/Å. A learned potential proposes how the ions follow a strain or a field, and directions in which it slides are pinned. That can leave one cell's modulus a fifth too high. The moduli are Voigt's averages, an upper bound. Neighbours are counted within 0.4 Å of the sum of their covalent radii but not across four-membered rings, and their means are over the atoms. The mean bond length averages each kind of bond's median. The formation energy is from the elements' crystals and molecules, whose runs had their own cutoff and k-meshes, with no correction. The electrons' responses are plain r²SCAN's. The spectrum is of independent electrons on a finer mesh, with the empty bands raised by HSE06's shift. Tauc's line is fitted where α is 100,000 to 400,000 per cm. The index is at 1550 nm, from that spectrum alone. The index leaves out the defects' absorption, below the Tauc gap or under 0.25 eV in r²SCAN. A nearly gapless cell's index can be a fifth from the others'.", "check_against_measurements": {"summary": "Against measurements on chalcogenide films and glasses, this method's mean error, and its root-mean-square error in a change, were: density 3% low and 4% (32 cases, and 1 with no value); Young's modulus 14% low and 20% (32 cases); index 7% high and 11% (18 cases); dielectric constant κ 4% high and 24% (8 cases, and 2 with no value); Tauc gap 22% low and 29% (27 cases). Over amorphous materials of all sorts, they were 1% high and 2% for 50 bond lengths, and 1% high and 13% for 53 coordination numbers. Between like materials the Tauc gap did no better than predicting no change. There were too few cases to judge dielectric constant κ. No formation energy or thermal conductivity was compared.", "properties": {"density": {"bar": "met", "least_change_taken_as_resolved": "10%"}, "Young's modulus": {"bar": "missed, with an error in a change of 20%, against a bar of 13% and 44% for predicting no change", "least_change_taken_as_resolved": "22%"}, "refractive index": {"bar": "missed, with an error in a change of 11%, against a bar of 3.5% and 22% for predicting no change", "least_change_taken_as_resolved": "13%"}, "mean bond length": {"bar": "missed, with an error in a change of 2.7% among films, against a bar of 2% and 22% for predicting no change", "least_change_taken_as_resolved": "4%"}, "mean coordination number": {"bar": "missed, with an error in a change of 13% (15% among films), against a bar of 10% and 69% for predicting no change", "least_change_taken_as_resolved": "17%"}}, "failed": {"Tauc gap, between like materials": "an error in a change of 29%, against a bar of 9% and 24% for predicting no change"}}, "atoms_in_the_cell": {"Sb": 34, "Se": 53, "Sn": 15}, "density_g_per_cm3": 5.5, "youngs_modulus_gpa": 23.163, "mean_coordination": 2.784, "mean_bond_length_angstrom": 2.722, "formation_energy_ev_per_atom": -0.216, "refractive_index": 3.908, "tauc_gap_ev": 0.926, "bulk_modulus_gpa": 19.86, "shear_modulus_gpa": 8.87, "electronic_dielectric_constant": 13.605, "hse06_gap_between_levels_at_gamma_ev": 0.812, "failures": [], "structure_from_the_learned_potential": {"cubic_cell_side_angstrom": 14.408, "positions_angstrom": {"Sb": [[5.908, 8.788, 1.947], [10.769, 5.365, 0.469], [9.158, 13.479, 4.07], [10.645, 14.15, 8.242], [5.048, 5.939, 9.984], [6.457, 10.369, 5.216], [10.41, 2.956, 11.288], [6.271, 14.288, 6.716], [2.48, 13.946, 3.101], [4.382, 3.971, 6.255], [12.504, 10.492, 5.301], [4.844, 7.083, 7.279], [7.134, 4.935, 2.062], [1.222, 5.8, 11.727], [8.26, 6.097, 6.998], [8.311, 12.194, 6.521], [0.655, 7.352, 5.29], [8.6, 6.741, 10.756], [9.483, 12.952, 13.998], [10.74, 13.155, 11.351], [12.036, 7.02, 7.989], [14.275, 2.252, 10.179], [2.97, 2.286, 13.598], [1.592, 13.04, 13.9], [5.875, 0.203, 1.179], [14.263, 12.212, 9.786], [1.11, 3.333, 3.461], [3.383, 13.705, 10.459], [7.965, 2.048, 7.912], [2.464, 4.731, 9.309], [0.902, 6.856, 1.726], [12.537, 3.001, 0.698], [7.05, 12.903, 12.094], [10.628, 6.871, 5.454]], "Se": [[8.206, 8.415, 8.724], [11.207, 11.888, 3.02], [13.699, 5.092, 7.621], [10.05, 10.432, 14.088], [14.133, 11.372, 0.082], [11.251, 1.42, 2.391], [1.419, 4.354, 0.889], [14.184, 1.922, 5.767], [9.645, 4.739, 2.711], [3.938, 8.129, 11.117], [5.602, 12.703, 9.586], [2.559, 2.423, 10.871], [8.611, 3.594, 5.784], [0.739, 12.073, 4.352], [9.686, 5.057, 8.951], [13.304, 4.717, 3.444], [2.729, 8.771, 4.52], [13.623, 7.501, 14.336], [2.086, 13.455, 8.162], [4.46, 4.353, 13.227], [7.724, 1.928, 0.697], [10.793, 7.767, 11.62], [3.498, 1.607, 5.771], [8.846, 11.546, 10.454], [10.543, 0.629, 5.676], [11.696, 2.035, 8.797], [4.551, 12.086, 4.896], [2.249, 7.049, 7.699], [5.77, 3.194, 8.596], [13.82, 8.984, 7.181], [4.898, 0.401, 13.033], [10.093, 9.425, 5.731], [5.972, 10.981, 13.378], [0.037, 7.948, 10.748], [0.417, 0.479, 1.839], [3.313, 12.194, 1.326], [7.483, 10.909, 2.662], [3.992, 1.822, 1.924], [4.937, 9.663, 7.699], [2.679, 5.258, 4.309], [6.681, 0.748, 4.204], [3.128, 7.616, 0.541], [7.512, 7.585, 0.362], [6.498, 6.967, 3.741], [2.51, 11.576, 11.814], [11.469, 1.517, 13.206], [13.199, 8.738, 3.526], [13.953, 14.293, 11.39], [8.605, 1.104, 10.976], [12.419, 11.083, 11.447], [8.958, 4.618, 13.115], [13.568, 4.165, 11.909], [12.789, 12.806, 7.687]], "Sn": [[10.837, 9.582, 9.656], [2.076, 9.235, 9.384], [4.0, 5.177, 1.391], [6.031, 9.8, 10.188], [13.062, 0.006, 4.15], [1.73, 1.701, 7.701], [1.139, 10.133, 2.513], [6.456, 3.342, 4.357], [6.834, 2.69, 12.679], [8.002, 9.288, 12.742], [12.084, 13.593, 0.876], [1.042, 9.116, 13.206], [12.172, 3.753, 5.834], [9.814, 9.525, 2.339], [2.502, 10.902, 6.233]]}}, "structure_relaxed_by_dft": {"cubic_cell_side_angstrom": 14.504, "positions_angstrom": {"Sb": [[5.803, 8.791, 2.109], [10.94, 5.39, 0.495], [9.221, 13.617, 4.062], [10.83, 14.243, 8.346], [5.03, 6.02, 9.933], [6.502, 10.449, 5.246], [10.552, 2.981, 11.371], [6.267, 14.4, 6.678], [2.492, 13.943, 3.06], [4.544, 3.924, 6.465], [12.561, 10.525, 5.349], [4.756, 7.228, 7.232], [7.283, 5.024, 2.08], [1.235, 5.793, 11.902], [8.334, 6.081, 7.074], [8.34, 12.322, 6.485], [0.831, 7.188, 5.427], [8.582, 6.726, 10.906], [9.515, 13.01, 14.14], [10.781, 13.228, 11.483], [12.21, 7.117, 8.072], [14.436, 2.201, 10.209], [3.0, 2.32, 13.729], [1.541, 13.069, 13.938], [5.918, 0.276, 1.076], [14.357, 12.308, 9.818], [1.151, 3.383, 3.484], [3.378, 13.821, 10.55], [8.089, 1.931, 7.88], [2.46, 4.658, 9.468], [1.038, 7.032, 1.764], [12.682, 2.979, 0.661], [7.076, 13.041, 12.122], [10.721, 6.906, 5.571]], "Se": [[8.137, 8.398, 8.84], [11.211, 12.003, 3.084], [13.811, 5.124, 7.627], [10.038, 10.473, 14.274], [14.199, 11.349, 0.065], [11.388, 1.493, 2.437], [1.491, 4.482, 0.962], [14.292, 1.988, 5.745], [9.787, 4.757, 2.736], [4.009, 8.118, 11.188], [5.634, 12.881, 9.666], [2.73, 2.36, 10.87], [8.702, 3.533, 5.852], [0.737, 12.135, 4.262], [9.653, 5.043, 9.104], [13.469, 4.812, 3.42], [2.723, 8.774, 4.545], [13.788, 7.541, 14.476], [2.132, 13.554, 8.239], [4.405, 4.435, 13.254], [7.805, 1.974, 0.645], [10.737, 7.88, 11.73], [3.553, 1.625, 5.809], [8.852, 11.647, 10.515], [10.683, 0.537, 5.726], [11.848, 2.058, 8.899], [4.553, 12.11, 4.859], [2.194, 7.095, 7.814], [5.93, 3.152, 8.648], [13.843, 9.087, 7.272], [4.977, 0.532, 13.068], [10.123, 9.473, 5.756], [5.977, 11.121, 13.386], [0.08, 7.932, 10.841], [0.483, 0.505, 1.817], [3.321, 12.276, 1.227], [7.468, 10.937, 2.736], [4.047, 1.897, 1.852], [4.834, 9.77, 7.808], [2.639, 5.295, 4.53], [6.614, 0.807, 4.183], [3.254, 7.708, 0.494], [7.074, 7.585, 0.237], [6.684, 6.973, 3.819], [2.522, 11.609, 11.887], [11.371, 1.54, 13.398], [13.164, 8.875, 3.473], [14.061, 14.384, 11.442], [8.705, 1.154, 11.098], [12.469, 11.155, 11.41], [9.112, 4.7, 13.236], [13.763, 4.1, 12.05], [12.996, 12.996, 7.699]], "Sn": [[10.737, 9.628, 9.713], [2.088, 9.316, 9.499], [4.109, 5.222, 1.311], [6.047, 9.885, 10.264], [13.196, 0.063, 4.103], [1.743, 1.722, 7.726], [0.964, 10.117, 2.494], [6.531, 3.405, 4.396], [6.953, 2.786, 12.723], [7.979, 9.364, 12.904], [12.14, 13.664, 0.917], [1.08, 9.162, 13.272], [12.315, 3.865, 5.743], [9.878, 9.599, 2.519], [2.489, 10.936, 6.205]]}}, "run_times": ["melt and quench on a learned NEP in LAMMPS, and an anneal on PET-MAD-S 1.6, 6 runs (98 to 102 atoms): 1,102 to 1,351 s each on 4 vCPUs (AMD EPYC).", "r²SCAN+rVV10 relaxation in VASP, 5 runs (98 to 102 atoms): 437 to 1,344 s each on 16 vCPUs (AMD EPYC, Intel Xeon).", "r²SCAN response to a field in VASP, 2 runs (98 to 102 atoms): 2,811 to 2,894 s each on 16 vCPUs (AMD EPYC, Intel Xeon).", "r²SCAN+rVV10 force constants in VASP (102 atoms): 897 s on 16 vCPUs (AMD EPYC).", "r²SCAN+rVV10 elastic constants in VASP, 5 runs (98 to 102 atoms): 839 to 2,397 s each on 16 vCPUs (AMD EPYC, Intel Xeon).", "HSE06 levels in VASP, 3 runs (98 to 102 atoms): 176 to 334 s each on 16 vCPUs (AMD EPYC, Intel Xeon).", "r²SCAN optical spectrum in VASP, 3 runs (98 to 102 atoms): 360 to 477 s each on 16 vCPUs (AMD EPYC, Intel Xeon).", "r²SCAN response to a field in VASP, with no result: 5,291 s on 16 vCPUs (Intel Xeon)."]}